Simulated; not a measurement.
{"formula": "Mg3TeSe2", "space_group": "Cc", "property": "point defect", "of": {"defect": "interstitial Se"}, "method": {"name": "HSE06 supercell at one k-point, with the atoms held where r²SCAN+rVV10 left them after a search in PBEsol, and corrected for its size", "program": "VASP 6.6.1, with our DFT code for the band gap and the permittivities, and pydefect 0.10.1 for the correction", "known_error": "This sort of defect wasn't checked systematically, but donors' levels deeper than 0.1 eV were 0.3 eV from measured ones on average, and anion vacancies' 0.5 eV."}, "notes": ["Charges from +2 to −2 were calculated, in a supercell of 48 atoms whose images lie 11.4 Å apart. There, at one mean-value k-point, away from Γ, VASP relaxed 16 defect structures with PBEsol, and then, with r²SCAN+rVV10, the best at each charge that the defect held. A relaxation stops, often at its first step in the second functional, once it is predicted to gain under 4 meV more in the first or 8 meV in the second, and that gain is counted. One that runs out of steps may have up to 50 meV left. The size correction (after Kumagai and Oba) uses a static permittivity of 6.9 to 7.0 by axis.", "Each charge's spin was chosen at a k-point that splits degenerate levels, and in PBEsol unless another came close there, so a higher one may be the true one. Only its likeliest places were calculated, so a lower one may have been missed. Only the nearest neighbours are listed, so longer bonds may be left out.", "The remaining notes are on the crystal's structure and ground state.", "The gap in r²SCAN+rVV10 is typically 20 to 30% too narrow, by our tests.", "With spin–orbit coupling a gap in r²SCAN+rVV10 is usually too narrow, so it needn't be nearer the real one than the gap without."], "caution": "Some of these results are doubtful; see the notes after them.", "values": {"host_band_gap_eV": 3.24, "stable_charges": [2, 1, 0, -2], "transition_levels": [{"charges": "+2/+1", "above_valence_band_eV": 0.63, "below_conduction_band_eV": 2.61}, {"charges": "+1/0", "above_valence_band_eV": 0.65, "below_conduction_band_eV": 2.6}, {"charges": "0/-2", "above_valence_band_eV": 2.64, "below_conduction_band_eV": 0.6}]}, "structure": {"cell": {"a": 7.461, "b": 12.939, "c": 7.452, "beta": 109.3}, "sites": [["Mg", "4a", 0, 0.0824, 0], ["Mg", "4a", 0.0262, 0.239, 0.5018], ["Mg", "4a", 0.031, 0.4057, 0.0222], ["Te", "4a", 0.3934, 0.086, 0.1308], ["Se", "4a", 0.3928, 0.2544, 0.6339], ["Se", "4a", 0.3947, 0.4175, 0.1332]], "relaxed_in": "r²SCAN+rVV10", "starting_structure": "a calculated one from the Alexandria database"}, "ground_state": {"method": "r²SCAN+rVV10", "program": "our DFT code", "energy_above_hull_meV_per_atom": 27, "magnetic_order": "none"}, "notes_on_the_results": {"notes": ["VASP then ran HSE06 on five of the defect's structures and on the perfect cell, with the atoms held. Those are the states that were stable in r²SCAN or might become so, and the hybrid hasn't tested any other charge. The valence-band top is the perfect cell's highest level, moved by r²SCAN's step from its k-point to the true top, and the gap of 3.2 eV is HSE06's by our DFT code. These values leave out spin–orbit coupling, which narrows the ground state's gap by 0.13 eV.", "As the Fermi level rises through the gap, the defect's charge goes from +2 to +1, then 0, then −2. (+2/+1) lies 0.63 eV above the valence-band top and 2.61 eV below the conduction-band bottom. (+1/0) lies 0.65 eV above the valence-band top and 2.60 eV below the conduction-band bottom. (0/−2) lies 2.64 eV above the valence-band top and 0.60 eV below the conduction-band bottom. It takes more than one electron at once (negative U), and there the charge −1 lies 0.19 eV higher.", "Counting from the valence-band top, the study from r²SCAN+rVV10's energies, in the same gap, has (+2/+1) at 0.56 eV; (+1/0) at 0.69 eV; (0/−2) at 2.60 eV.", "At a charge of −2, it has 4 Mg at 2.44 to 2.48 Å. At a charge of 0, it has 3 Mg at 2.51 to 2.78 Å and 1 Te at 2.57 Å, and one Te atom has moved 1.3 Å away from it. At a charge of +1, with one unpaired electron and 56% of the atoms' spin on one Te, it has 1 Te at 2.55 Å and 3 Mg at 2.57 to 2.81 Å, and one Te atom has moved 1.5 Å away from it. At a charge of +2, it has 2 Te at 2.61 Å and 1 Mg at 2.75 Å, and one Mg atom has moved 1.9 Å away from it.", "The charge +1 is stable by only 0.01 eV, which is within this method's error, so it may not be stable at all. HSE06 often makes so wide a gap too narrow, by a few tenths of an eV or, in the widest, by over 2 eV, so levels may lie further from one edge or both than is given, and one just inside the true gap may be missed."]}, "run_times": {"this_property": ["Our DFT code, r²SCAN single point, 2 runs (12 atoms): 14 s (3×3×3 k-mesh) and 37 s (5×5×5 k-mesh) on 4 vCPUs (AMD EPYC).", "Our DFT code, r²SCAN single point with band energies (12 atoms, 3×3×3 k-mesh, bands at 77 k-points): 17 s on 16 vCPUs (AMD EPYC).", "Our DFT code, r²SCAN single point with band energies, 2 runs (12 atoms): 19 s (3×3×3 k-mesh, bands at 10 k-points) and 27 s (4×4×4 k-mesh, bands at 4 k-points) on 4 vCPUs (AMD EPYC).", "Our DFT code, HSE06 single point with band energies (12 atoms, 3×3×3 k-mesh, bands at 2 k-points): 2.1 min on 16 vCPUs (AMD EPYC).", "Our DFT code, r²SCAN DFPT Γ-point phonons, permittivity and Born charges with their ground state (12 atoms, 3×3×3 k-mesh, further k-points of its own for the field's response): 74 s on 16 vCPUs (AMD EPYC).", "pydefect, finite-size charge corrections, 19 runs: 2 to 3 s each on 4 vCPUs (AMD EPYC), summing to 48 s.", "Its runs, timed or not, include those on the perfect crystal, and the semilocal search for the defect's structures."]}}